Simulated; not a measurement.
{"formula": "Zr3Ru4Sn", "space_group": "R-3m", "property": "elastic stiffness", "method": {"name": "r²SCAN, from the stresses under strains of about 1% with the atoms relaxed, at 0 K", "program": "dft", "known_error": "In our tests of r²SCAN on semiconductors and insulators without moments, the bulk modulus was typically 6% from the measured one (167 crystals), and the shear modulus 4%, mostly too high (57). The strained cells have tetrahedra with Blöchl's correction."}, "notes": ["The constants are the independent ones, in Voigt's notation, with x along a and y in the plane of a and b.", "The first three moduli are a polycrystal's, as Hill's means of Reuss's and Voigt's bounds, and they give the sound speeds and the Debye temperature. The hydrostatic bulk modulus is a single crystal's, in the limit of zero pressure. The minimum conductivity is Cahill's estimate of what vibrations alone would carry in the same solid fully disordered, at high temperature, and isn't the crystal's.", "An elastically stable crystal can still have unstable vibrations.", "The values leave out spin–orbit coupling.", "The remaining notes are on the crystal's structure and ground state.", "In an intermetallic compound, boride, carbide or silicide of a transition metal, the gap in r²SCAN can be too wide as well as too narrow."], "values": {"bulk_modulus_GPa": 200, "shear_modulus_GPa": 102, "young_modulus_GPa": 263, "poisson_ratio": 0.28, "elastically_stable": true, "elastic_constants_GPa": {"C11": 332, "C12": 132, "C13": 137, "C33": 318, "C44": 113, "C14": 13.9}, "density_g_per_cm3": 9.7, "hydrostatic_bulk_modulus_GPa": 200, "bulk_modulus_bounds_GPa": [200, 200], "shear_modulus_bounds_GPa": [102, 103], "universal_anisotropy_index": 0.1, "bulk_over_shear_modulus": 1.95, "young_moduli_along_x_y_z_GPa": [250, 250, 237], "linear_compressibilities_along_x_y_z_per_TPa": [1.64, 1.64, 1.72], "longitudinal_sound_speed_km_per_s": 5.89, "transverse_sound_speed_km_per_s": 3.25, "mean_sound_speed_km_per_s": 3.62, "debye_temperature_K": 419, "minimum_lattice_thermal_conductivity_W_per_m_K": 1.0}, "structure": {"cell": {"a": 4.578, "c": 22.55}, "sites": [["Zr", "3a", 0, 0, 0], ["Zr", "6c", 0, 0, 0.247], ["Ru", "6c", 0, 0, 0.1227], ["Ru", "6c", 0, 0, 0.3736], ["Sn", "3b", 0, 0, 0.5]], "relaxed_in": "r²SCAN", "starting_structure": "a calculated one from the Alexandria database"}, "ground_state": {"method": "r²SCAN", "program": "dft", "energy_above_hull_meV_per_atom": 1, "magnetic_order": "none"}, "run_times": {"this_property": ["r²SCAN relaxation in a fixed cell for the elastic constants, 4 runs (8 atoms, 15×15×15 k-mesh): from 38 s to 58 s (both of those: 3 steps) on 16 vCPUs (AMD EPYC), summing to 3.3 min."]}}